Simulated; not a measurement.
{"formula": "Hf3Fe2", "space_group": "P4/mmm", "property": "electric field gradients and quadrupole couplings", "method": {"name": "r²SCAN", "program": "dft", "known_error": "In our tests on 74 crystals, none a known magnet or with a U, 83 quadrupole couplings lay typically 10% from the measured ones, but small ones can be far off, and in four salts with nearly degenerate d orbitals Fe's Mössbauer splittings were mostly 1.6 to 3 times too large."}, "notes": ["The gradients are for atoms at rest. Vzz is the tensor's principal value of largest size. A coupling is the size of eQVzz/h, for the isotope's tabulated quadrupole moment Q (Stone, IAEA, INDC(NDS)-0833, 2021). A site's number counts its element's sites in the structure's order.", "Spin–orbit coupling is left out, which can move the gradients at and beside Hf. In our tests it moved some heavy elements' by next to nothing, and Bi's in Bi₂Se₃ by over half.", "The gradients are those of the magnetic state, whose order, uneven filling of the orbitals or slight distortion can give a site a gradient or an asymmetry that the structure's symmetry forbids. Where it makes a site's atoms differ, the largest is given. An NQR line leaves out the hyperfine field of that order, which would split it.", "The remaining notes are on the crystal's structure and ground state.", "r²SCAN puts the magnetic metals Cr, Fe and Co too low in energy beside many of their compounds, so one that has been made can seem unstable, most of all where that element is among its competing phases.", "r²SCAN can give a metal moments that are too large, or that the real one lacks, and can choose the wrong order."], "caution": "Some of these results are doubtful; see the notes after them.", "structure": {"cell": {"a": 3.174, "c": 16.711}, "sites": [["Hf", "1a", 0, 0, 0], ["Hf", "1d", 0.5, 0.5, 0.5], ["Hf", "2g", 0, 0, 0.1853], ["Hf", "2g", 0, 0, 0.37], ["Fe", "2h", 0.5, 0.5, 0.093], ["Fe", "2h", 0.5, 0.5, 0.2795]], "relaxed_in": "r²SCAN", "starting_structure": "a calculated one from the Alexandria database"}, "values": {"sites": {"Hf1": {"Vzz_1e21_V_per_m2": 2.28, "asymmetry": 0.0, "Vzz_axis": "along c", "isotope": "177Hf", "quadrupole_coupling_size_MHz": 185, "highest_NQR_line_MHz": 39.7}, "Hf2": {"Vzz_1e21_V_per_m2": 9.39, "asymmetry": 0.0, "Vzz_axis": "along c", "isotope": "177Hf", "quadrupole_coupling_size_MHz": 766, "highest_NQR_line_MHz": 164}, "Hf3": {"Vzz_1e21_V_per_m2": 3.26, "asymmetry": 0.0, "Vzz_axis": "along c", "isotope": "177Hf", "quadrupole_coupling_size_MHz": 266, "highest_NQR_line_MHz": 57.0}, "Hf4": {"Vzz_1e21_V_per_m2": 3.9, "asymmetry": 0.0, "Vzz_axis": "along c", "isotope": "177Hf", "quadrupole_coupling_size_MHz": 317, "highest_NQR_line_MHz": 68.0}, "Fe1": {"Vzz_1e21_V_per_m2": -0.29, "asymmetry": 0.0}, "Fe2": {"Vzz_1e21_V_per_m2": -0.06, "asymmetry": 0.0}}}, "ground_state": {"method": "r²SCAN", "program": "dft", "energy_above_hull_meV_per_atom": 76, "magnetic_order": "antiferromagnetic"}, "notes_on_the_results": {"notes": ["At Fe1 and Fe2, a coarser mesh of k-points may change the gradient by up to a quarter, or by 0.04 × 10²¹ V/m² where it is small."]}, "run_times": {"this_property": ["r²SCAN single point with electric field gradients, 2 runs (20 atoms, spin-polarised): 3.0 min (242 k-points) and 3.5 min (578 k-points) on 16 vCPUs (Intel Xeon)."]}}